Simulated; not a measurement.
{"material": "amorphous SiO₂/largely crystalline HfO₂ with an oxide layer of Tc, at 10.9×10¹⁴ cations/cm²", "family": "thinner and thicker dipole layers between amorphous silica and largely crystalline hafnia", "design": {"dopant": "Tc", "codopant": null, "share": 50, "cations": 12}, "added_cations_1e14_per_cm2": {"Tc": 10.88}, "method": "Learned potentials made this structure. NEP89 quenched the two films, and PET-MAD relaxed them, and then, with every mass set to 25 u, melted the middle of the stack at 5000 K, held it at 3200 K for 4.5 ps, cooled it to 1400 K in 9 ps and then to 100 K, and relaxed it. r²SCAN at 500 eV (PAW, Γ point, dipole correction) then relaxed it for up to 12 steps, towards 0.12 eV/Å. Atoms tagged 0 stayed where the potentials put them, and those tagged 2 moved as one body. The undoped stacks' and crystalline oxides' values were calculated beforehand in the DFT code, with the same PAW files. A threshold shift is the vacuum step of a blank, which is the same stack with a layer of HfO₂, less this stack's. In trials with Tc alone, at eight cations a cell, no chain of bonds joined the silica to the hafnia in 8 of 11 cells. The shift of such a cell is that of two separate faces with the oxide between them, and not of a bonded gate stack. The blank's layer has as many cations as this one. What HSE06 adds to the blank is taken from a blank with eight. No cell was tested for whether bonds still join the silica to the hafnia.", "check_against_measurements": "At this dose the method failed its check. With La, Al and Y, mean shifts from the blank were 0.37 V off, where predicting no shift gives 0.29, though the three came out in the measured order. From the stack with no layer, which wasn't the check's zero, they were 0.20 V off. The measured values were interpolated or scaled from other doses, and the other elements and quantities are unchecked at this one. No measured shift was compared for Tc.", "limits": "There is no silicon channel, gate metal or fixed charge, and the layer was put at the interface by hand. The potentials have no explicit long-range electrostatics. PET-MAD's energies favour large dipoles more than r²SCAN's do, so it probably exaggerates differences between layers. The slab's free faces can set its gap. The melt's height is fixed by an assumed volume for each oxide, which the added thickness mostly repeats.", "note": "This is one small glass. Its step scatters from glass to glass by 0.6 to 1.2 V, depending on the layer, so only the mean of many is a prediction. A state's shares are as the DFT code divides it among the atoms, and another division would give other shares.", "zero_of_the_shifts": "The blank only adds HfO₂ to HfO₂, which should shift nothing, yet its vacuum step lies 0.41 ± 0.05 V from that of the stack with no layer, for an unknown cause. So the zero of these shifts is unsure by about that much, and those from the blank were mostly more negative than the measured ones.", "left_out_of_the_mean_because": "the gap was under 0.2 eV", "r2SCAN": {"vacuum_step_hafnia_less_silica_eV": -1.733, "slab_gap_eV": 0.002, "highest_filled_state_shares": {"O": 0.58, "Si": 0.0, "Hf": 0.03, "Tc": 0.4}, "lowest_empty_state_shares": {"O": 0.98, "Si": 0.0, "Hf": 0.0, "Tc": 0.02}, "threshold_shift_V": 0.387, "largest_force_left_eV_per_angstrom": 0.12, "dopants": {"Tc": {"effective_coordination_number": 3.96, "oxygen_bond_angstrom": 1.743, "share_of_its_oxygens_on_Si": 0.0, "share_of_its_oxygens_on_Hf": 0.37}}, "Si_O_Si_bridges": 48, "oxygens_on_one_Si": 0, "O_O_bonds": 1}, "structure_from_the_learned_potentials": {"cell_angstrom": [10.5, 10.5, 35.0], "elements": "O Si Si Si O O O Si O O O O O O O Si O O Si Si O O Si O O Si O O Si O Si O Si O Si O O O Si O O O O O Si Si O O O Si O O O O Si O O Si O O O O O Si O Si O Si Si Si O O O O Hf O O O Hf Hf O Hf O Hf Hf O O Hf O O O O Hf O O O O Hf Hf O O O Hf O O Hf O O O O Hf O Hf Hf O O Hf Hf Hf O O O O O O O O O Hf O O Hf Hf Hf Hf O O O O Hf O O O O O O O O O O O O O O O Tc O O O O Tc O O O O O O O Tc O Tc O O Tc O Tc O Tc O O Tc Tc O O O O Tc O Tc O O O O O Tc O O O", "tags": "000101011001010100111011011100010111100000010000100101010111101011000101121212111112222212121112122222221121222112121211212212111121221211222111111111111111111111111111111111111111111111111111111111", "positions_angstrom": [[7.743, 0.365, 5.444], [9.655, 6.299, 8.063], [7.18, 1.645, 6.32], [8.357, 6.65, 10.914], [1.966, 5.513, 5.647], [2.788, 3.832, 9.607], [10.245, 7.582, 7.278], [2.583, 9.491, 10.157], [2.254, 0.534, 10.615], [6.762, 8.245, 5.25], [7.498, 1.3, 7.898], [10.223, 0.244, 10.662], [8.402, 5.485, 7.413], [5.91, 9.6, 12.345], [0.429, 5.288, 7.985], [10.054, 0.184, 12.296], [3.124, 0.401, 6.671], [3.268, 7.054, 7.409], [1.621, 8.448, 12.592], [2.914, 4.272, 11.146], [6.976, 5.752, 10.921], [9.973, 4.476, 5.693], [5.356, 5.996, 11.009], [5.04, 7.175, 12.065], [5.882, 6.712, 7.237], [0.555, 5.718, 12.318], [7.934, 8.101, 11.461], [7.2, 10.153, 10.031], [1.796, 0.036, 7.541], [5.55, 1.588, 6.12], [4.544, 6.226, 7.996], [1.642, 8.431, 10.958], [3.195, 3.532, 8.087], [9.06, 6.776, 9.468], [0.84, 2.882, 12.287], [0.122, 1.585, 12.955], [0.3, 4.244, 12.996], [1.057, 1.199, 8.435], [6.973, 10.341, 8.446], [4.412, 6.795, 5.111], [4.245, 4.676, 7.613], [9.366, 8.758, 5.259], [4.045, 2.17, 8.196], [4.455, 4.714, 11.455], [7.913, 9.271, 5.839], [8.308, 4.665, 6.016], [7.144, 5.593, 5.212], [2.264, 9.379, 8.586], [2.473, 3.104, 12.213], [2.872, 6.86, 5.831], [5.365, 10.351, 8.088], [4.777, 6.445, 9.563], [7.734, 9.245, 7.488], [4.111, 9.175, 10.556], [6.051, 6.814, 5.626], [0.521, 2.679, 10.67], [7.751, 3.126, 5.99], [7.358, 9.604, 11.567], [0.665, 0.68, 19.909], [3.192, 8.826, 12.994], [1.106, 7.009, 13.16], [1.903, 3.441, 7.075], [9.555, 6.066, 11.82], [0.908, 4.65, 6.552], [1.787, 5.457, 11.276], [4.557, 8.72, 12.056], [0.64, 10.018, 6.57], [0.274, 8.526, 6.079], [4.538, 0.976, 7.238], [0.874, 1.222, 10.04], [1.712, 7.989, 5.441], [8.446, 10.446, 12.456], [6.212, 3.955, 26.273], [2.193, 5.841, 28.068], [10.125, 2.498, 25.773], [10.166, 2.346, 27.861], [10.447, 6.088, 21.702], [2.194, 9.342, 28.071], [5.161, 2.226, 22.374], [5.183, 5.649, 25.708], [3.327, 0.782, 26.086], [9.936, 6.073, 25.772], [0.622, 9.398, 24.048], [3.66, 9.34, 29.468], [6.324, 0.598, 28.366], [7.44, 2.349, 28.069], [4.912, 5.847, 27.884], [6.324, 7.596, 28.367], [8.212, 1.183, 19.329], [4.955, 0.594, 29.841], [5.79, 7.656, 26.099], [7.77, 4.098, 29.885], [10.085, 9.178, 25.721], [5.402, 3.461, 24.038], [5.935, 0.692, 26.171], [7.437, 9.347, 28.072], [9.611, 1.904, 21.563], [3.66, 2.34, 29.468], [8.917, 2.346, 29.449], [10.209, 7.596, 29.816], [7.768, 0.599, 29.884], [10.165, 5.845, 27.861], [3.659, 5.841, 29.466], [4.912, 9.346, 27.885], [1.028, 4.048, 26.15], [2.089, 0.302, 24.432], [2.512, 7.59, 29.885], [7.3, 9.569, 17.234], [2.512, 4.091, 29.884], [4.955, 7.592, 29.842], [1.08, 0.591, 28.349], [1.295, 3.829, 20.897], [8.817, 1.018, 23.357], [1.08, 4.091, 28.347], [7.198, 7.921, 22.445], [2.511, 0.59, 29.889], [7.409, 7.908, 24.533], [8.917, 5.845, 29.449], [7.45, 3.759, 24.403], [7.994, 5.247, 20.891], [10.21, 4.093, 29.817], [8.484, 9.785, 24.551], [10.207, 0.596, 29.817], [4.955, 4.094, 29.843], [8.615, 7.6, 26.167], [4.913, 2.348, 27.886], [8.315, 1.977, 25.136], [8.975, 4.301, 25.778], [4.709, 9.579, 25.772], [3.566, 5.986, 24.507], [2.194, 2.34, 28.071], [4.684, 2.256, 25.709], [1.079, 7.592, 28.347], [8.916, 9.345, 29.449], [9.77, 4.096, 21.394], [7.439, 5.846, 28.07], [0.772, 7.583, 26.276], [3.605, 4.082, 26.057], [7.77, 7.595, 29.883], [6.324, 4.096, 28.367], [10.165, 9.346, 27.861], [5.487, 0.199, 21.866], [0.62, 0.524, 26.192], [2.794, 6.142, 20.521], [10.25, 5.749, 18.234], [6.919, 4.558, 18.074], [6.044, 8.728, 20.202], [3.313, 8.79, 16.566], [6.83, 5.856, 24.487], [0.693, 8.966, 17.457], [5.181, 7.517, 17.801], [1.192, 6.284, 15.963], [1.958, 7.524, 22.762], [4.385, 8.053, 22.16], [9.52, 0.249, 16.519], [9.24, 9.339, 17.318], [0.92, 5.73, 24.351], [1.986, 0.286, 22.246], [2.985, 9.368, 20.204], [6.266, 2.994, 20.367], [2.118, 9.907, 16.909], [10.492, 8.797, 21.476], [2.344, 3.557, 23.57], [7.128, 2.096, 22.924], [5.676, 5.842, 19.954], [3.338, 4.036, 18.925], [9.222, 7.741, 16.32], [6.779, 4.229, 14.778], [6.163, 0.495, 17.143], [9.319, 4.941, 15.76], [0.312, 7.574, 22.598], [5.36, 0.642, 18.622], [5.024, 0.294, 15.914], [7.328, 4.154, 19.652], [8.356, 10.25, 21.719], [5.761, 8.967, 22.136], [3.175, 9.182, 24.671], [2.909, 4.475, 20.48], [1.732, 0.269, 15.521], [2.573, 0.5, 18.18], [10.142, 6.15, 16.589], [2.336, 0.369, 20.554], [7.764, 7.172, 18.634], [5.873, 9.249, 24.068], [7.044, 1.899, 16.825], [0.194, 1.696, 24.031], [9.276, 0.409, 20.329], [3.52, 1.63, 20.604], [6.154, 7.298, 19.14], [8.935, 3.442, 19.524], [9.516, 7.309, 23.958], [0.473, 9.534, 12.994], [4.131, 3.959, 21.642], [8.997, 4.039, 23.144], [2.318, 4.678, 24.78], [3.938, 1.426, 23.773], [9.274, 9.441, 19.129], [7.042, 4.368, 13.613]]}, "structure_after_r2SCAN": {"cell_angstrom": [10.5, 10.5, 35.0], "elements": "O Si Si Si O O O Si O O O O O O O Si O O Si Si O O Si O O Si O O Si O Si O Si O Si O O O Si O O O O O Si Si O O O Si O O O O Si O O Si O O O O O Si O Si O Si Si Si O O O O Hf O O O Hf Hf O Hf O Hf Hf O O Hf O O O O Hf O O O O Hf Hf O O O Hf O O Hf O O O O Hf O Hf Hf O O Hf Hf Hf O O O O O O O O O Hf O O Hf Hf Hf Hf O O O O Hf O O O O O O O O O O O O O O O Tc O O O O Tc O O O O O O O Tc O Tc O O Tc O Tc O Tc O O Tc Tc O O O O Tc O Tc O O O O O Tc O O O", "tags": "000101011001010100111011011100010111100000010000100101010111101011000101121212111112222212121112122222221121222112121211212212111121221211222111111111111111111111111111111111111111111111111111111111", "positions_angstrom": [[7.743, 0.365, 5.444], [9.655, 6.299, 8.063], [7.18, 1.645, 6.32], [8.378, 6.649, 10.919], [1.966, 5.513, 5.647], [2.788, 3.827, 9.608], [10.245, 7.582, 7.278], [2.593, 9.486, 10.155], [2.268, 0.53, 10.611], [6.762, 8.245, 5.25], [7.498, 1.3, 7.898], [10.243, 0.232, 10.667], [8.402, 5.485, 7.413], [5.928, 9.591, 12.337], [0.429, 5.288, 7.985], [10.071, 0.176, 12.298], [3.124, 0.401, 6.671], [3.268, 7.054, 7.409], [1.64, 8.44, 12.591], [2.938, 4.267, 11.144], [6.996, 5.753, 10.932], [9.973, 4.476, 5.693], [5.374, 5.991, 11.001], [5.054, 7.169, 12.055], [5.882, 6.712, 7.237], [0.581, 5.717, 12.32], [7.961, 8.102, 11.462], [7.213, 10.148, 10.029], [1.796, 0.036, 7.541], [5.55, 1.588, 6.12], [4.544, 6.226, 7.996], [1.655, 8.423, 10.959], [3.195, 3.532, 8.087], [9.075, 6.773, 9.472], [0.858, 2.876, 12.283], [0.152, 1.573, 12.954], [0.322, 4.241, 12.996], [1.057, 1.199, 8.435], [6.973, 10.341, 8.446], [4.412, 6.795, 5.111], [4.245, 4.676, 7.613], [9.366, 8.758, 5.259], [4.045, 2.17, 8.196], [4.48, 4.704, 11.446], [7.913, 9.271, 5.839], [8.308, 4.665, 6.016], [7.144, 5.593, 5.212], [2.264, 9.379, 8.586], [2.488, 3.099, 12.207], [2.872, 6.86, 5.831], [5.365, 10.351, 8.088], [4.79, 6.446, 9.56], [7.734, 9.245, 7.488], [4.12, 9.163, 10.55], [6.051, 6.814, 5.626], [0.528, 2.671, 10.672], [7.751, 3.126, 5.99], [7.375, 9.602, 11.565], [1.151, 0.447, 19.673], [3.21, 8.812, 12.985], [1.128, 7.002, 13.179], [1.903, 3.441, 7.075], [9.582, 6.068, 11.823], [0.908, 4.65, 6.552], [1.82, 5.459, 11.289], [4.575, 8.713, 12.048], [0.64, 10.018, 6.57], [0.274, 8.526, 6.079], [4.538, 0.976, 7.238], [0.888, 1.216, 10.042], [1.712, 7.989, 5.441], [8.461, 10.444, 12.461], [6.617, 3.763, 26.078], [2.593, 5.655, 27.877], [10.521, 2.3, 25.566], [10.566, 2.16, 27.67], [10.871, 5.879, 21.571], [2.594, 9.156, 27.88], [5.572, 1.984, 22.193], [5.585, 5.458, 25.513], [3.718, 0.6, 25.897], [10.346, 5.878, 25.574], [1.046, 9.139, 23.852], [4.06, 9.154, 29.277], [6.724, 0.411, 28.175], [7.84, 2.162, 27.878], [5.312, 5.66, 27.693], [6.724, 7.409, 28.176], [8.869, 1.041, 18.924], [5.355, 0.408, 29.65], [6.199, 7.468, 25.912], [8.17, 3.911, 29.694], [10.482, 8.986, 25.527], [5.801, 3.241, 23.848], [6.339, 0.513, 25.976], [7.837, 9.161, 27.88], [10.015, 1.728, 21.311], [4.06, 2.154, 29.277], [9.317, 2.159, 29.258], [10.609, 7.41, 29.625], [8.168, 0.412, 29.693], [10.565, 5.658, 27.67], [4.059, 5.654, 29.275], [5.312, 9.16, 27.694], [1.423, 3.873, 25.966], [2.51, 0.08, 24.24], [2.912, 7.404, 29.694], [7.75, 9.141, 16.896], [2.912, 3.904, 29.693], [5.355, 7.406, 29.65], [1.48, 0.404, 28.158], [1.659, 3.576, 20.688], [9.224, 0.833, 23.118], [1.48, 3.904, 28.155], [7.605, 7.691, 22.255], [2.911, 0.404, 29.698], [7.825, 7.71, 24.318], [9.317, 5.658, 29.258], [7.857, 3.574, 24.21], [8.31, 4.973, 20.812], [10.61, 3.906, 29.626], [8.915, 9.586, 24.313], [10.607, 0.409, 29.626], [5.355, 3.908, 29.651], [9.018, 7.415, 25.967], [5.313, 2.161, 27.694], [8.731, 1.784, 24.931], [9.373, 4.111, 25.585], [5.126, 9.397, 25.583], [3.982, 5.792, 24.315], [2.594, 2.153, 27.879], [5.08, 2.074, 25.527], [1.479, 7.405, 28.155], [9.316, 9.159, 29.258], [10.12, 3.916, 21.183], [7.839, 5.66, 27.878], [1.173, 7.395, 26.086], [4.017, 3.895, 25.886], [8.17, 7.409, 29.692], [6.724, 3.91, 28.176], [10.565, 9.159, 27.67], [5.892, -0.037, 21.66], [1.019, 0.325, 25.994], [3.198, 5.867, 20.264], [10.911, 5.559, 18.511], [7.17, 4.253, 17.915], [6.368, 8.456, 19.978], [3.743, 8.33, 16.327], [7.231, 5.652, 24.301], [1.176, 8.588, 17.35], [5.701, 7.188, 17.555], [1.675, 5.65, 16.057], [2.409, 7.32, 22.579], [4.802, 7.756, 22.012], [9.984, -0.256, 16.222], [9.699, 8.918, 17.156], [1.314, 5.534, 24.14], [2.39, 0.086, 22.075], [3.367, 9.027, 20.12], [6.601, 2.723, 20.21], [2.613, 9.489, 16.753], [10.92, 8.563, 21.291], [2.747, 3.328, 23.421], [7.537, 1.91, 22.725], [6.084, 5.55, 19.783], [3.659, 3.713, 18.702], [9.732, 7.204, 16.356], [7.586, 4.036, 14.94], [6.685, 0.124, 16.77], [9.792, 4.365, 16.303], [0.761, 7.374, 22.437], [6.029, 0.461, 18.286], [5.429, -0.126, 15.671], [7.6, 3.942, 19.508], [8.8, 10.077, 21.446], [6.137, 8.725, 21.958], [3.587, 8.971, 24.502], [3.26, 4.198, 20.249], [2.175, -0.106, 15.411], [3.147, 0.036, 18.023], [10.69, 5.685, 16.83], [2.77, 0.067, 20.386], [8.213, 6.881, 18.578], [6.278, 9.05, 23.87], [7.623, 1.423, 16.249], [0.584, 1.465, 23.83], [9.742, 0.237, 20.063], [3.97, 1.298, 20.333], [6.575, 7.017, 18.965], [9.234, 3.301, 19.327], [9.918, 7.087, 23.772], [0.483, 9.516, 12.992], [4.458, 3.663, 21.427], [9.44, 3.803, 22.965], [2.723, 4.49, 24.6], [4.373, 1.172, 23.594], [9.636, 9.152, 18.938], [7.68, 4.104, 13.751]]}, "run_times": ["melt and quench of 2 cells with the learned potential PET-MAD, 64 runs (198 atoms): 2,517 to 8,341 s each on 4 vCPUs (AMD EPYC, Intel Xeon).", "r²SCAN relaxation, 91 runs (198 atoms): 390 to 1,770 s each on 16 vCPUs (AMD EPYC, Intel Xeon).", "HSE06 single point (198 atoms): 1,706 s on 16 vCPUs (AMD EPYC).", "r²SCAN relaxation, 2 runs (198 atoms): 1,779 to 1,845 s each on 16 vCPUs (AMD EPYC, Intel Xeon)."]}